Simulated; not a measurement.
{"formula": "Na6BaBr8", "space_group": "Fm-3m", "property": "Bader charges", "method": {"name": "r²SCAN+rVV10, with Bader's analysis of the density", "program": "our DFT code", "known_error": "In our tests on over 100 crystals, our DFT code's and VASP's mean charges of an element differed by 0.01 e in the median, and by about 0.3 e at most, in perchlorates, where our DFT code's match a calculation with all the electrons."}, "notes": ["A Bader charge is not an oxidation state: in a salt it's usually smaller, and in an alloy it also counts how the atoms share the space.", "Our own script averages the atoms' charges, and gives any maximum of the density on a bond between two like atoms of a non-metal or metalloid to those atoms.", "The remaining notes are on the crystal's structure and ground state.", "The gap of a halide in r²SCAN+rVV10 is typically 25 to 35% too narrow, by our tests."], "values": {"mean_charges_e": {"Na": 0.88, "Ba": 1.5, "Br": -0.85}, "mean_basin_volumes_Å3": {"Na": 9.8, "Ba": 26.3, "Br": 43.1}}, "structure": {"cell": {"a": 11.992}, "sites": [["Na", "24d", 0, 0.25, 0.25], ["Ba", "4a", 0, 0, 0], ["Br", "8c", 0.25, 0.25, 0.25], ["Br", "24e", 0.2613, 0, 0]], "relaxed_in": "r²SCAN+rVV10", "starting_structure": "a calculated one from the Alexandria database"}, "ground_state": {"method": "r²SCAN+rVV10", "program": "our DFT code", "energy_above_hull_meV_per_atom": 66, "magnetic_order": "none"}, "run_times": {"this_property": ["Our DFT code, r²SCAN+rVV10 single point with Bader charges (15 atoms, 5×5×5 k-mesh): 41 s on 4 vCPUs (Intel Xeon)."]}}